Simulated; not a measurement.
{"formula": "Mg2P2O7", "space_group": "C2/m", "property": "surface energy and band edges", "of": {"face": "(1 1 0)", "termination": "2 O, with Mg at 0.34 Å beneath it as cut"}, "method": {"name": "r²SCAN on a slab, with HSE06 for the band edges that are marked so", "program": "dft", "known_error": "In our tests on ten faces, ionisation energies were on average 0.4 eV off in HSE06 and 0.8 in r²SCAN, and up to 1.1 and 1.7 too low (MgO), and seven faces' affinities 0.3 and 0.4 eV off on average, and up to 0.9 and 1.2; the surface energy is untested."}, "notes": ["The band edges are the crystal's own, and leave out the face's states in the gap.", "The cut breaks 17.1 Mg–O (2.05 to 2.24 Å) bonds per nm², for the two new faces together.", "The slab is bare and stoichiometric. A learned potential (PET-OMat) chose its cut and starting positions, from which r²SCAN relaxed it, with its middle held. A reconstruction may have been missed.", "The remaining notes are on the crystal's structure and ground state.", "The gap in r²SCAN is typically 20 to 30% too narrow, by our tests."], "caution": "Some of these results are doubtful; see the notes after them.", "values": {"surface_energy_J_per_m2": 0.59, "ionisation_energy_eV": 7.75, "electron_affinity_eV": 1.41, "ionisation_energy_hse06_eV": 8.62, "electron_affinity_hse06_eV": 1.12, "gap_at_face_eV": 5.94, "empty_surface_states_below_conduction_bottom_eV": 0.4, "tensile_surface_stress_averaged_over_directions_N_per_m": 1.8, "outer_atoms_move_out_from_slab_middle_A": {"O": {"least": -0.16, "greatest": 0.1}}}, "structure": {"cell": {"a": 6.462, "b": 8.288, "c": 4.507, "beta": 103.66}, "sites": [["Mg", "4g", 0, 0.3121, 0], ["P", "4i", 0.2198, 0, 0.4065], ["O", "2c", 0, 0, 0.5], ["O", "4i", 0.3811, 0, 0.7131], ["O", "8j", 0.2264, 0.1524, 0.2203]], "relaxed_in": "r²SCAN", "starting_structure": "a calculated one from the Materials Project", "slab": {"atoms": 44, "thickness_A": 20.0, "surface_cell": {"a": 4.51, "b": 5.25, "gamma": 81.6}}}, "ground_state": {"method": "r²SCAN", "program": "dft", "energy_above_hull_meV_per_atom": 0, "magnetic_order": "none"}, "notes_on_the_results": {"notes": ["The gap is wider than any in our tests, so the band edges may be off by more than in those."]}, "run_times": {"this_property": ["The learned potential PET-OMat, first guess at the structure, which DFT may not use (11 atoms): 8 s on 4 vCPUs (Intel Xeon).", "The learned potential PET-OMat, screening and relaxations of candidate slabs, 3 runs (at most 128 atoms): from 87 s (1 face) to 7.4 min (14 faces) on 16 vCPUs (Intel Xeon), summing to 12 min.", "r²SCAN relaxation in a fixed cell, 6 runs (cell with vacuum): from 16 s (33 atoms, 12 k-points, 5 steps) to 25 s (55 atoms, 12 k-points, 8 steps) on 16 vCPUs (AMD EPYC), summing to 2.0 min.", "r²SCAN single point, 5 runs (cell with vacuum): from 11 s (33 atoms, 20 k-points) to 18 s (55 atoms, 16 k-points) on 16 vCPUs (AMD EPYC), summing to 70 s.", "r²SCAN single point, 7 runs: from 9 s (11 atoms, 100 k-points) to 37 s (33 atoms, 20 k-points, cell with vacuum) on 4 vCPUs (AMD EPYC), summing to 2.1 min.", "r²SCAN single point with band energies, 3 runs (cell with vacuum): from 28 s (44 atoms, 20 k-points, bands at 38 k-points) to 42 s (55 atoms, 16 k-points, bands at 29 k-points) on 16 vCPUs (AMD EPYC), summing to 1.7 min.", "r²SCAN single point with band energies, 2 runs (11 atoms, bands at 1 k-point): 6 s (48 k-points) and 6 s (75 k-points) on 4 vCPUs (AMD EPYC).", "HSE06 single point with band energies (11 atoms, 48 k-points, bands at 2 k-points): 10 s on 16 vCPUs (AMD EPYC).", "HSE06 single point, 3 runs (33 atoms, cell with vacuum): from 73 s to 4.7 min (both of those: 6 k-points) on 16 vCPUs (AMD EPYC), summing to 8.2 min.", "Together these used 6.8 vCPU-hours.", "These runs were for 3 cuts of its faces together."]}}